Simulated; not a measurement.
{"formula": "BaNbO3", "space_group": "P6_3/mmc", "property": "refractive index and optical absorption", "method": {"name": "r²SCAN by independent particles, moved to HSE06's gap, without excitons, local fields, phonons or spin–orbit coupling", "program": "dft"}, "notes": ["Optical spectrum by independent particles, in the DFT code with r²SCAN, without excitons, local fields, phonons or spin–orbit coupling. Every transition is moved up by 0.76 eV, which makes the least direct gap 0.86 eV, as in HSE06. That is also its band gap."], "caution": "Some of these results are doubtful; see the notes after them.", "values": {"refractive_index_at_589_nm": null, "onset_of_direct_absorption_at_1_per_μm_eV": null}, "structure": {"cell": {"a": 5.976, "c": 9.415}, "sites": [["Ba", "2a", 0, 0, 0], ["Ba", "2c", "1/3", "2/3", 0.25], ["Nb", "4f", "1/3", "2/3", 0.6188], ["O", "6g", 0.5, 0, 0], ["O", "6h", 0.8264, 0.6528, 0.25]], "relaxed_in": "r²SCAN", "starting_structure": "a calculated one from the Open Quantum Materials Database"}, "ground_state": {"method": "r²SCAN", "program": "dft", "energy_above_hull_meV_per_atom": 79, "magnetic_order": "none"}, "notes_on_the_results": {"notes": ["The unshifted direct gap is under 0.15 eV. The dipoles grow as one over that gap, and a shift doesn't shrink them, so the absorption near the edge can be far too high. So none of the figures in these notes is given as a value.", "The transition across r²SCAN's least direct gap, at Γ, is weak: its Kane energy 2|p|²/m is 0.03 eV, as a mean over polarisations (0.04 across c and 0.00 along c). That is summed over the 2 transitions within about 0.03 eV of the lowest. The first one at that point whose mean Kane energy is 1 eV or more lies 2.10 eV higher.", "Averaged over polarisations, absorption reaches 1 per μm (10⁴ cm⁻¹) at 0.88 eV, which is 0.01 eV above the band gap of 0.86 eV, and 10 per μm at 1.82 eV. At 589 nm (2.10 eV) it is 13 per μm.", "The polarisations' onsets lie close together: their spread, from where one reaches 1 per μm to where all do, is 0.07 eV.", "Up to 8 eV, the mean ε₂ has peaks of 4.5 at 2.3 eV, 3.8 at 2.9 eV, 3.6 at 4.1 eV and 5.8 at 6.3 eV.", "With the ions held, the mean permittivity is 6.67 in the static limit, for a long-wave index of 2.58 and a birefringence of 0.543. At 589 nm the mean refractive index is 2.65 (2.68 across c and 2.61 along c), with a birefringence of 0.068. That photon's energy lies above the direct gap, so the index there is the real part of a complex one, and can change fast with the wavelength. The mean index doesn't rise from 656 nm to 486, where it is 2.82 and 2.20, so it has no Abbe number.", "Sunlight (AM1.5G) offers 52.1 mA/cm² above the band gap of 0.86 eV, of which a film 500 nm thick on a mirror, with no reflection at its front, absorbs 49.0. With only the radiative loss of a perfect absorber with that gap, the film's efficiency would be 26.0%.", "The shift exceeds the gap that it corrects, so the strength of the absorption near the edge is uncertain.", "The remaining notes are on the crystal's structure and ground state.", "The crystal lies 79 meV per atom above another structure of this formula, one from the Materials Project in space group Pm-3m.", "In r²SCAN, a gap as narrow as this crystal's is often half the real one, or less."], "on_the_method": {"known_error": "Our tests don't cover a spectrum that fails its checks."}}, "run_times": {"this_property": ["HSE06 single point with band energies, 2 runs (20 atoms, 75 k-points, bands at 3 k-points): 54 to 84 s each on 16 vCPUs (AMD EPYC).", "HSE06 single point (20 atoms, 75 k-points): 47 s on 16 vCPUs (AMD EPYC).", "r²SCAN single point with independent-particle optics, 2 runs (20 atoms, 144 k-points): 20 s (1 k-point for the optics, 64 empty bands) and 18 min (102 empty bands) on 4 vCPUs (AMD EPYC).", "Together these used 2.0 vCPU-hours."]}}